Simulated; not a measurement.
{"formula": "Cu2NiPS4", "space_group": "I-4", "property": "altermagnetism and spin splitting", "method": {"name": "r²SCAN", "program": "dft", "known_error": "Its classing of a given order agreed with a second analysis for all 137 antiferromagnets in our tests, so it is as sure as the calculated order and structure."}, "notes": ["These values belong to the calculated collinear order, which may well not be the real one, and another order would have others.", "The remaining notes are on the crystal's structure and ground state.", "r²SCAN can choose the wrong magnetic order, or give one to a crystal that really has none."], "caution": "The crystal's structure or ground state is in some doubt; see the notes after the results.", "structure": {"cell": {"a": 5.133, "c": 10.296}, "sites": [["Cu", "2a", 0, 0, 0], ["Cu", "2c", 0, 0.5, 0.25], ["Ni", "2b", 0, 0, 0.5], ["P", "2d", 0, 0.5, 0.75], ["S", "8g", 0.2298, 0.2611, 0.629]], "relaxed_in": "r²SCAN", "starting_structure": "a calculated one from the Alexandria database"}, "values": {"is_altermagnet": false, "largest_spin_moment_within_a_sphere_μB": 0.76}, "ground_state": {"method": "r²SCAN", "program": "dft", "energy_above_hull_meV_per_atom": 82, "magnetic_order": "antiferromagnetic"}, "notes_on_the_results": {"notes": ["In the calculated order, spins are opposed in all of the Ni–Ni pairs at 5.13 Å and in half at 6.30 Å. The real crystal's pattern can be another.", "It isn't an altermagnet, since a translation takes one spin's atoms to the other's, which makes the two spins' bands the same at every k-point. None of the orders that were searched is one.", "The remaining notes are on the crystal's structure and ground state.", "In its magnetic order, a distortion strains the crystal by up to 2.8% and shifts atoms by up to 0.04 Å, which is averaged out in the structure that is given.", "Calculated moments can open a gap as narrow as this crystal's in one that is really a metal, as r²SCAN's do in TaSe₂, though a real gap may also be wider."]}}